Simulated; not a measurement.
{"formula": "YbBi2O4Cl", "space_group": "P4/mmm", "property": "relaxed structure and formation energy", "method": {"name": "r²SCAN", "program": "dft", "known_error": "On oxides and halides in our tests, it missed measured formation enthalpies by 0.07 eV per atom and volumes by 1% on average."}, "notes": ["A learned potential took the relaxation's first steps, and DFT finished it. No distortion of lower symmetry was looked for, except any that an order of spins or orbitals brings, so the crystal may be unstable against one.", "The values with spin–orbit coupling rest on a further run, with no atom moved and the spins started along c. All the others leave it out. In our tests on four compounds of Pb, formation energies lay 0.12 eV per atom below measured enthalpies on average without the coupling, and 0.03 below with it.", "The hull is built from a list of measured and predicted phases of these elements, in the same method. Most of those were relaxed by a learned potential and then loosely by DFT, which in a few left the potential's cell as it was.", "Without spin–orbit coupling, which lowers free atoms of Tl, Pb, Bi and Po, the cohesive energy is too high.", "The formation energy is relative to fcc Yb, rhombohedral Bi, O₂ molecules and Cl₂ molecules.", "Our list of phases has no other structure of this formula, so none was compared.", "r²SCAN binds trivalent Yb too weakly, by about 0.6 eV for each Yb atom beyond its usual error, and divalent YbCl₂ by 0.4, in our tests against measurement. It also puts Yb's filled 4f levels too high, which narrows the gap of a compound of divalent Yb or closes it.", "Its gap is called direct or indirect in the zone of the magnetic cell, which is twice as large as the crystal's primitive cell and folds its bands.", "Beside the open 4f shell of trivalent Ce, Eu or Yb, the gap in r²SCAN usually opens at the 4f levels, and was 4 to 8 times too narrow in our tests on five oxides.", "With spin–orbit coupling a gap in r²SCAN is usually too narrow, so it needn't be nearer the real one than the gap without.", "r²SCAN can choose the wrong magnetic order, or give one to a crystal that really has none."], "values": {"formation_energy_eV_per_atom": -2.101, "energy_above_hull_meV_per_atom": 0, "cohesive_energy_eV_per_atom": 4.51, "band_gap_eV": 0.94, "gap_is_direct": false, "least_direct_gap_eV": 0.96, "density_g_per_cm3": 8.71, "volume_Å3_per_atom": 16.46, "magnetic_order": "antiferromagnetic", "kind_of_order_is_decided_in_this_method": true, "net_moment_μB_per_formula_unit": 0.0, "formation_energy_with_spin_orbit_eV_per_atom": -2.005, "band_gap_with_spin_orbit_eV": 0.81, "dimensions_of_bonding": 3, "is_polar": false, "nearest_neighbours_Å": {"Bi–O": 2.22, "Yb–O": 2.35, "Bi–Cl": 3.37}, "neighbours": {"Yb": "8 O at 2.35 Å [YbO₈ cube]", "Bi": "4 O at 2.22 Å and 4 Cl at 3.37 Å", "O": "2 Bi at 2.22 Å and 2 Yb at 2.35 Å", "Cl": "8 Bi at 3.37 Å"}, "shortest_distances_of_other_pairs_Å": {"Yb–Bi": 3.67, "Yb–Yb": 3.83, "Bi–Bi": 3.83}, "lowest_mixture_of_other_formulas": [{"formula": "Bi4O5Cl2", "space_group": "P2_1", "share_of_atoms": 0.688, "formation_energy_eV_per_atom": -1.378, "structure_is_by_analogy": true}, {"formula": "Yb2O3", "space_group": "Ia-3", "share_of_atoms": 0.312, "formation_energy_eV_per_atom": -3.469, "structure_is_from": "the Materials Project"}], "energy_above_that_mixture_meV_per_atom": -70}, "measured": ["Measured at an unlisted temperature: a = 3.827 Å and c = 8.856 Å (Schmidt et al., Zeitschrift für anorganische und allgemeine Chemie 626, 125, 2000; COD 1526506). The relaxed volume is 1.5% larger. In the measured cell, the relaxed fractional coordinates put every atom within 0.04 Å of its measured place.", "The measured magnetic order is antiferromagnetic, at low temperature (quoted by Kelly et al., arXiv:2603.09525, 2026).", "The measured Néel temperature is 0.25 K, by heat capacity, on a powder (Park et al., arXiv:2401.05283, 2024).", "A real order can be non-collinear, or repeat over a longer distance than any of the few arrangements that are calculated.", "Measured: saturation moment per atom 0.225 μB (tetragonal P4/mmm, powder, in a saturating field, 0.4 K, isothermal magnetization up to 70 kOe).", "Measured: volume 16.21 Å³/atom (diffraction)."], "structure": {"cell": {"a": 3.835, "c": 8.955}, "sites": [["Yb", "1a", 0, 0, 0], ["Bi", "2h", 0.5, 0.5, 0.2762], ["O", "4i", 0, 0.5, 0.1511], ["Cl", "1b", 0, 0, 0.5]], "relaxed_in": "r²SCAN", "before_relaxation": {"source": "a measured one from the Crystallography Open Database", "space_group": "P4/mmm", "cell": {"a": 3.827, "c": 8.856}, "sites": [["Yb", "1a", 0, 0, 0], ["Bi", "2h", 0.5, 0.5, 0.2806], ["O", "4i", 0, 0.5, 0.153], ["Cl", "1b", 0, 0, 0.5]]}}, "notes_on_the_results": {"notes": ["Through its 8 O, Yb shares edges with 4 Yb and 8 Bi. Through its 4 O and 4 Cl, Bi shares faces with 5 Bi, edges with 4 Yb and 4 Bi, and corners with 8 Bi.", "The relaxed crystal is itself among the listed phases, one from the Materials Project, and the Materials Project or the COD lists a sample in its space group.", "Spin–orbit coupling changes the gap by at most a third, and on average narrows the direct gaps by under a third of the least one, so the bands are taken not to be inverted by it."]}, "run_times": {"relaxation_and_ground_state": ["r²SCAN single point, 9 runs: from 5 s (8 atoms, 128 k-points, light settings) to 52 s (8 atoms, 512 k-points, spin-polarised) on 4 vCPUs (AMD EPYC), summing to 3.4 min.", "r²SCAN relaxation (8 atoms, 128 k-points, spin-polarised, 9 steps): 78 s on 4 vCPUs (AMD EPYC).", "r²SCAN relaxation, 3 runs (spin-polarised, 2 steps): from 17 s (8 atoms, 294 k-points) to 36 s (16 atoms, 192 k-points) on 16 vCPUs (AMD EPYC), summing to 74 s.", "r²SCAN single point with band energies, 2 runs (16 atoms, 192 k-points, spin-polarised): 38 s (bands at 104 k-points) and 39 s (bands at 12 k-points) on 16 vCPUs (AMD EPYC).", "r²SCAN single point with band energies (16 atoms, 60 k-points, bands at 12 k-points, spin-polarised): 32 s on 4 vCPUs (AMD EPYC).", "r²SCAN+SOC single point with band energies, 2 runs (16 atoms, 60 k-points): 3.2 min (bands at 12 k-points) and 7.8 min (with a search for the band edges over many further k-points) on 16 vCPUs (AMD EPYC).", "Together these used 3.9 vCPU-hours."]}}